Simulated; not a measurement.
{"formula": "PdUCl6", "space_group": "C2/m", "property": "band gap", "method": {"name": "HSE06, without phonons or spin–orbit coupling", "program": "dft", "known_error": "We have no test on such magnets, and in our tests on four magnetic dioxides of actinides HSE06 missed the measured gap by 0.3 eV on average."}, "notes": ["Whether the gap is direct is judged in the zone of the magnetic cell, which is 4 times as large as the crystal's primitive cell and folds its bands.", "Spin–orbit coupling, which is left out, splits a partly filled f shell, and may change this gap markedly.", "The remaining notes are on the crystal's structure and ground state.", "A partly filled 5f shell has several states in r²SCAN, and a calculation can end in one that is up to 0.1 eV per atom above the lowest, with another gap and another ranking of the magnetic orders. In our tests against measurement, r²SCAN bound uranium's fluorides and chlorides too strongly, by 0.06 to 0.24 eV per atom, and most at its highest valences.", "The ground state's moments on uranium are the spins alone, without the orbital moments that spin–orbit coupling brings. The real moments on uranium, and their order, may be quite different, or they may vanish.", "r²SCAN puts the filled 5f levels of uranium too high and the empty ones too low, so the real gap may be much wider than r²SCAN's, as it was by 1.5 to 2 eV in our tests of three dioxides.", "r²SCAN+rVV10 can choose the wrong magnetic order, or give one to a crystal that really has none."], "caution": "The crystal's structure or ground state is in some doubt; see the notes after the results.", "values": {"band_gap_eV": 1.82, "gap_type": "direct", "least_direct_gap_eV": 1.82, "band_gap_with_spin_orbit_eV": null}, "structure": {"cell": {"a": 6.457, "b": 10.915, "c": 7.021, "beta": 122.88}, "sites": [["Pd", "2a", 0, 0, 0], ["U", "2c", 0, 0, 0.5], ["Cl", "4i", 0.4608, 0, 0.7304], ["Cl", "8j", 0.0005, 0.1662, 0.24]], "relaxed_in": "r²SCAN+rVV10", "starting_structure": "a calculated one from the Alexandria database"}, "ground_state": {"method": "r²SCAN+rVV10", "program": "dft", "energy_above_hull_meV_per_atom": 49, "band_gap_eV": 0.84, "band_gap_with_spin_orbit_eV": 0.8, "magnetic_order": "antiferromagnetic"}, "notes_on_the_results": {"notes": ["HSE06 with spin–orbit coupling isn't set up here for magnets. The change that the coupling makes in r²SCAN+rVV10 would leave a gap of 1.79 eV, but what it does to this partly filled shell there needn't hold in HSE06.", "The remaining notes are on the crystal's structure and ground state.", "In its magnetic order, a distortion shifts atoms by up to 0.02 Å, which is averaged out in the structure that is given."]}, "run_times": {"this_property": ["HSE06 single point with band energies, 2 runs (32 atoms, 12 k-points, bands at 6 k-points, spin-polarised): 35 to 64 min each on 32 vCPUs (Intel Xeon).", "PBEsol+U single point, 2 runs (32 atoms, 4 k-points, spin-polarised): 51 s to 18 min each on 4 vCPUs (Intel Xeon).", "PBEsol+U search for the lowest filling of the orbitals (32 atoms, 4 k-points, spin-polarised, light settings): 17 min on 4 vCPUs (Intel Xeon).", "HSE06 single point with band energies, with its SCF unconverged (32 atoms, 12 k-points, bands at 6 k-points, spin-polarised): 8.7 min on 32 vCPUs (Intel Xeon).", "Together these used 60 vCPU-hours."]}}